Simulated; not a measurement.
{"material": "amorphous Nb₆₁Ge₂₅Ga₁₄ oxide", "family": "optical oxide films and glasses", "design": {"base": "Nb", "second": "Ga", "second_percent": 14, "third": "Ge", "third_percent": 25, "fourth": null, "fourth_percent": 0}, "nominal_atomic_percent": {"Ga": 4.33, "Ge": 7.73, "Nb": 18.86, "O": 69.09}, "method": "One cell of this glass, which learned potentials quenched from the melt and DFT then relaxed. One cell's values scatter about the glass's. Springs kept the hot anions from pairing. So fast a quench leaves more disorder than a real glass has, and the composition may really crystallise or unmix. VASP then calculated the cells in r²SCAN+rVV10 at one k-point, without spin. A cell counts as relaxed if no force is over 0.15 eV/Å. A learned potential proposes how the ions follow a strain or a field, and directions in which it slides are pinned. That can leave one cell's modulus a fifth too high. The moduli are Voigt's averages, an upper bound. Neighbours are counted within 1.32 times the cation's usual distance to its three nearest anions, and their means are over the cations. The mean bond length averages each kind of bond's median. The formation energy is from the elements' crystals and molecules, whose runs had their own cutoff and k-meshes, with no correction. The electrons' responses are plain r²SCAN's. The spectrum is of independent electrons on a finer mesh, with the empty bands raised by HSE06's shift. Tauc's line is fitted where α is 30,000 to 200,000 per cm, and no gap is given where it ends well below the cells' lowest transitions. The index is at 633 nm, from ε∞ in a finite field, with that spectrum's dispersion.", "check_against_measurements": {"summary": "Against measurements on dense films and bulk glasses of oxides and oxynitrides, this method's mean error, and its root-mean-square error in a change, were: density 1% low and 5% (45 cases); Young's modulus 18% low and 21% (29 cases); index 1% high and 3% (34 cases); dielectric constant κ 3% low and 37% (76 cases); Tauc gap 13% low and 23% (31 cases, and 1 with no value). Over amorphous materials of all sorts, they were 1% high and 2% for 50 bond lengths, and 1% high and 13% for 53 coordination numbers. No formation energy or thermal conductivity was compared.", "properties": {"density": {"bar": "met", "least_change_taken_as_resolved": "12%"}, "Young's modulus": {"bar": "missed, with an error in a change of 21% (23% among films), against a bar of 11% and 64% for predicting no change", "least_change_taken_as_resolved": "26%"}, "refractive index": {"bar": "missed, with an error in a change of 4.1% among films, against a bar of 3.5% and 19% for predicting no change", "least_change_taken_as_resolved": "7%"}, "dielectric constant κ": {"bar": "missed, with an error in a change of 37% (45% among films), against a bar of 15% and 90% for predicting no change", "least_change_taken_as_resolved": "57%"}, "Tauc gap": {"bar": "missed, with an error in a change of 23%, against a bar of 9% and 39% for predicting no change", "least_change_taken_as_resolved": "26%"}, "mean bond length": {"bar": "missed, with an error in a change of 2.7% among films, against a bar of 2% and 22% for predicting no change", "least_change_taken_as_resolved": "4%"}, "mean coordination number": {"bar": "missed, with an error in a change of 13% (15% among films), against a bar of 10% and 69% for predicting no change", "least_change_taken_as_resolved": "17%"}}}, "atoms_in_the_cell": {"Ga": 4, "Ge": 8, "Nb": 18, "O": 67}, "density_g_per_cm3": 4.101, "youngs_modulus_gpa": 68.17, "mean_coordination": 5.133, "mean_bond_length_angstrom": 1.913, "formation_energy_ev_per_atom": -2.454, "static_dielectric_constant": 14.879, "refractive_index": 1.975, "tauc_gap_ev": 4.309, "bulk_modulus_gpa": 50.4, "shear_modulus_gpa": 26.742, "electronic_dielectric_constant": 3.731, "hse06_gap_between_levels_at_gamma_ev": 4.339, "failures": [], "structure_from_the_learned_potential": {"cubic_cell_side_angstrom": 11.435, "positions_angstrom": {"Ga": [[8.209, 5.338, 8.391], [7.866, 4.118, 10.89], [2.144, 6.798, 1.107], [2.098, 3.7, 0.743]], "Ge": [[1.557, 1.485, 8.169], [8.958, 7.259, 10.986], [0.83, 8.103, 3.573], [7.801, 0.949, 5.376], [9.485, 5.244, 1.704], [6.328, 5.523, 5.762], [2.359, 0.604, 11.33], [8.355, 1.296, 0.198]], "Nb": [[6.872, 3.289, 3.087], [2.022, 2.277, 4.872], [5.467, 11.327, 7.527], [2.763, 9.734, 1.511], [0.626, 6.622, 9.334], [9.67, 6.545, 5.614], [10.719, 0.603, 6.281], [7.815, 9.727, 1.524], [3.154, 10.197, 5.01], [10.674, 3.283, 9.975], [9.836, 9.616, 4.414], [0.859, 4.946, 3.828], [5.569, 11.246, 10.637], [6.643, 9.022, 5.019], [4.514, 1.643, 2.209], [0.657, 9.05, 6.986], [4.682, 2.987, 10.02], [3.11, 4.646, 7.06]], "O": [[2.19, 4.245, 5.316], [1.018, 8.493, 8.722], [8.142, 5.695, 5.162], [3.795, 11.162, 2.245], [2.479, 2.426, 6.986], [1.011, 8.164, 1.8], [10.944, 5.126, 5.093], [7.894, 6.117, 10.147], [5.22, 3.44, 2.073], [8.996, 1.179, 6.696], [0.007, 7.47, 6.496], [3.861, 11.12, 6.777], [11.194, 4.987, 9.113], [7.305, 0.591, 10.429], [9.585, 4.479, 0.137], [0.243, 2.082, 5.743], [1.621, 6.4, 10.817], [6.967, 8.964, 3.007], [4.473, 5.485, 6.229], [6.114, 7.276, 5.317], [5.586, 10.158, 9.143], [7.639, 2.765, 0.841], [3.62, 2.151, 3.827], [4.947, 9.919, 4.593], [2.372, 1.398, 9.742], [9.068, 6.875, 1.272], [11.023, 5.167, 2.446], [2.055, 5.84, 7.979], [9.833, 1.76, 10.846], [2.504, 1.884, 1.125], [1.09, 3.033, 3.426], [8.786, 3.765, 9.246], [0.433, 9.49, 4.622], [9.517, 9.594, 2.64], [3.449, 8.13, 0.889], [8.132, 4.625, 2.602], [8.47, 0.08, 1.433], [0.913, 11.432, 7.488], [7.985, 10.728, 4.749], [6.442, 9.826, 6.721], [6.744, 5.071, 7.389], [6.139, 10.276, 0.717], [2.155, 5.129, 1.906], [0.606, 3.412, 11.179], [3.478, 3.934, 11.003], [10.45, 10.044, 6.663], [6.318, 1.073, 6.286], [10.396, 0.099, 4.545], [10.526, 7.605, 3.985], [8.291, 8.846, 11.34], [3.608, 10.772, 11.136], [1.345, 10.797, 0.678], [9.381, 6.358, 7.446], [2.575, 9.195, 3.419], [4.898, 1.555, 0.105], [6.15, 1.278, 2.899], [1.698, 6.648, 4.048], [4.109, 3.769, 8.381], [8.034, 2.263, 4.264], [8.614, 8.356, 5.336], [6.105, 4.258, 4.491], [10.481, 7.373, 10.164], [0.014, 2.258, 8.558], [2.127, 0.32, 4.847], [2.462, 8.993, 6.233], [6.164, 3.965, 10.278], [5.125, 1.204, 8.994]]}}, "structure_relaxed_by_dft": {"cubic_cell_side_angstrom": 11.343, "positions_angstrom": {"Ga": [[8.053, 5.197, 8.356], [7.813, 4.091, 10.882], [2.028, 6.716, 0.982], [2.052, 3.613, 0.83]], "Ge": [[1.597, 1.47, 8.081], [8.865, 7.266, 10.788], [0.878, 8.042, 3.579], [7.72, 0.992, 5.23], [9.396, 5.306, 1.676], [6.291, 5.443, 5.683], [2.313, 0.571, 11.246], [8.347, 1.24, 0.215]], "Nb": [[6.813, 3.3, 2.963], [2.022, 2.224, 4.805], [5.427, 11.288, 7.44], [2.7, 9.589, 1.444], [0.537, 6.641, 9.061], [9.605, 6.478, 5.656], [10.595, 0.63, 6.269], [7.784, 9.598, 1.52], [3.129, 10.082, 4.966], [10.6, 3.256, 9.879], [9.79, 9.549, 4.403], [0.866, 4.915, 3.853], [5.539, 11.121, 10.566], [6.623, 8.947, 4.994], [4.505, 1.502, 2.214], [0.693, 9.076, 7.041], [4.624, 2.965, 9.974], [3.089, 4.63, 6.991]], "O": [[2.202, 4.199, 5.245], [1.119, 8.63, 8.755], [8.114, 5.62, 5.098], [3.746, 11.006, 2.248], [2.532, 2.399, 6.898], [0.968, 8.099, 1.778], [10.921, 5.102, 5.202], [7.783, 6.039, 10.1], [5.163, 3.351, 2.014], [8.859, 1.225, 6.61], [11.323, 7.413, 6.784], [3.81, 11.057, 6.713], [11.055, 4.954, 9.008], [7.272, 0.563, 10.353], [9.564, 4.466, 0.148], [0.267, 2.076, 5.712], [1.464, 6.413, 10.607], [6.944, 8.809, 2.988], [4.439, 5.464, 6.154], [6.092, 7.207, 5.301], [5.525, 10.077, 9.047], [7.636, 2.706, 0.889], [3.648, 2.08, 3.821], [4.918, 9.829, 4.55], [2.398, 1.39, 9.665], [9.145, 6.955, 1.17], [10.84, 5.156, 2.569], [2.019, 5.851, 7.841], [9.821, 1.696, 10.775], [2.464, 1.808, 1.173], [1.114, 3.013, 3.352], [8.683, 3.656, 9.223], [0.469, 9.431, 4.654], [9.493, 9.473, 2.622], [3.392, 8.006, 0.807], [7.9, 4.779, 2.395], [8.441, 0.041, 1.468], [0.948, 11.319, 7.413], [7.93, 10.655, 4.652], [6.439, 9.784, 6.675], [6.65, 4.878, 7.292], [6.087, 10.208, 0.776], [2.054, 5.111, 1.899], [0.634, 3.371, 11.06], [3.444, 3.88, 11.009], [10.338, 10.004, 6.647], [6.215, 1.099, 6.122], [10.326, 0.132, 4.522], [10.495, 7.547, 4.054], [8.144, 8.83, 11.152], [3.547, 10.622, 11.042], [1.273, 10.671, 0.656], [9.198, 6.275, 7.448], [2.561, 9.058, 3.375], [4.842, 1.485, 0.11], [6.154, 1.23, 2.907], [1.741, 6.59, 4.076], [4.035, 3.791, 8.369], [8.034, 2.322, 4.148], [8.569, 8.3, 5.347], [6.031, 4.229, 4.394], [10.302, 7.449, 9.84], [0.032, 2.219, 8.447], [2.087, 0.285, 4.768], [2.465, 8.887, 6.215], [6.116, 3.916, 10.252], [5.098, 1.22, 8.908]]}}, "run_times": ["melt and quench on the learned potential PET-MAD-S 1.6 (with VASP's single points, to correct its pressure), 6 runs (97 to 104 atoms): 6,763 to 8,861 s each on 4 vCPUs (AMD EPYC).", "r²SCAN+rVV10 relaxation in VASP, 6 runs (97 to 104 atoms): 615 to 2,993 s each on 16 vCPUs (AMD EPYC).", "r²SCAN response to a field in VASP, 4 runs (97 to 104 atoms): 2,530 to 6,513 s each on 16 vCPUs (AMD EPYC, Intel Xeon).", "r²SCAN+rVV10 force constants in VASP, 4 runs (97 to 104 atoms): 837 to 2,164 s each on 16 vCPUs (AMD EPYC, Intel Xeon).", "r²SCAN+rVV10 elastic constants in VASP, 6 runs (97 to 104 atoms): 2,265 to 4,432 s each on 16 vCPUs (AMD EPYC, Intel Xeon).", "HSE06 levels in VASP, 4 runs (97 to 104 atoms): 294 to 443 s each on 16 vCPUs (AMD EPYC, Intel Xeon).", "r²SCAN optical spectrum in VASP, 4 runs (97 to 104 atoms): 956 to 1,664 s each on 16 vCPUs (AMD EPYC, Intel Xeon).", "r²SCAN response to a field in VASP (again, by damped steps, as the Born charges had missed their sum rule), 3 runs (97 to 104 atoms): 2,854 to 9,408 s each on 16 vCPUs (AMD EPYC, Intel Xeon)."]}